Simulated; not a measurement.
{"formula": "Ti2VGa", "space_group": "Ama2", "property": "magnetic moments under pressure", "method": {"name": "r²SCAN, from cells of slightly less and more volume with the shape and atoms relaxed, at 0 K", "program": "dft", "known_error": "In our tests of r²SCAN on three strongly magnetic metals, the net moment's fall with pressure was within 12% of the measured one in two of them, but three times too small in YFe₂, and in 29 crystals whose d ln m/d ln V was 1 or more, another meta-GGA found no magnetic order in half, and typically differed by a factor of two in the rest."}, "notes": ["The remaining notes are on the crystal's structure and ground state.", "r²SCAN can give a metal moments that are too large, or that the real one lacks, and can choose the wrong order."], "caution": "The crystal's structure or ground state is in some doubt; see the notes after the results.", "values": {"log_moment_slope_with_log_volume": 2.04, "hydrostatic_bulk_modulus_GPa": 121}, "structure": {"cell": {"a": 4.987, "b": 7.065, "c": 7.059}, "sites": [["Ti", "4a", 0, 0, 0], ["Ti", "4b", 0.25, 0.1264, 0.3824], ["V", "4b", 0.25, 0.3725, 0.1292], ["Ga", "4b", 0.25, 0.2487, 0.7534]], "relaxed_in": "r²SCAN", "starting_structure": "a calculated one from the Open Quantum Materials Database"}, "ground_state": {"method": "r²SCAN", "program": "dft", "energy_above_hull_meV_per_atom": 42, "magnetic_order": "antiferromagnetic"}, "notes_on_the_results": {"notes": ["With 2% less and more volume (steps of 0.02 in ln V), and the shape and atoms relaxed, in the same magnetic order, the pressure changes by +2.53 and −2.33 GPa, which is a bulk modulus of 121 GPa. Each 1% of volume changes a by 0.34%, b by 0.34% and c by 0.32%.", "The integral of the spin density's size, which is 0.78 μB per atom, changes by −4.06% when squeezed and by +4.08% when stretched, so d ln m/d ln V is 2.04.", "The remaining notes are on the crystal's structure and ground state.", "In its magnetic order, a distortion shifts atoms by up to 0.04 Å, which is averaged out in the structure that is given."]}, "run_times": {"this_property": ["r²SCAN relaxation in a fixed cell, 6 runs (32 atoms, 180 k-points, spin-polarised): from 5.7 min (5 steps) to 9.8 min (3 steps) on 16 vCPUs (Intel Xeon), summing to 45 min."]}}